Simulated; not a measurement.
{"formula": "CaCu2In2", "space_group": "C2/m", "property": "relaxed structure and formation energy", "method": {"name": "r²SCAN", "program": "dft", "known_error": "On alloys and other crystals with few anions or none in our tests, it missed measured formation enthalpies by 0.05 eV per atom and volumes by 1.5% on average. Its competing phases and elements may have used any of our builds. Put on one zero, their energies agreed within 0.13 meV per atom in nine of ten, but about one magnetic run in fifty ended in another state."}, "notes": ["A learned potential took the relaxation's first steps, and DFT finished it. No distortion of lower symmetry was looked for, except any that an order of spins or orbitals brings, so the crystal may be unstable against one.", "The hull is built from a list of measured and predicted phases of these elements, in the same method. Most of those were relaxed by a learned potential and then loosely by DFT, which in a few left the potential's cell as it was.", "In our tests the cohesive energies of 22 transition metals missed by 0.4 eV per atom on average, and a compound carries its elements' errors in proportion.", "The states at the Fermi level are averaged over about 0.1 eV.", "The formation energy is relative to fcc Ca, fcc Cu and tetragonal In.", "Our list of phases has no other structure of this formula, so none was compared."], "structure": {"cell": {"a": 10.4, "b": 4.199, "c": 5.029, "beta": 105.75}, "sites": [["Ca", "2a", 0, 0, 0], ["Cu", "4i", 0.2684, 0, 0.8804], ["In", "4i", 0.3497, 0, 0.4256]], "relaxed_in": "r²SCAN", "before_relaxation": {"source": "a calculated one from the Alexandria database", "space_group": "C2/m", "cell": {"a": 10.637, "b": 4.164, "c": 5.116, "beta": 105.83}, "sites": [["Ca", "2a", 0, 0, 0], ["Cu", "4i", 0.2709, 0, 0.8818], ["In", "4i", 0.3525, 0, 0.4291]]}}, "values": {"formation_energy_eV_per_atom": -0.277, "energy_above_hull_meV_per_atom": 80, "cohesive_energy_eV_per_atom": 3.21, "band_gap_eV": 0.0, "states_at_fermi_level_per_eV_per_atom": 0.46, "unenhanced_sommerfeld_coefficient_mJ_per_K2_per_mol_of_atoms": 1.09, "density_g_per_cm3": 6.23, "volume_Å3_per_atom": 21.14, "magnetic_order": "none", "dimensions_of_bonding": 3, "is_polar": false, "nearest_neighbours_Å": {"Cu–Cu": 2.5, "Cu–In": 2.64, "Ca–Cu": 3.01}, "neighbours": {"Ca": "6 Cu (2 at 3.01 and 4 at 3.13 Å) and 10 In (4 at 3.57, 4 at 3.64 and 2 at 3.69 Å)", "Cu": "2 Cu at 2.50 Å, 4 In (2 at 2.64 and 2 at 2.69 Å) and 3 Ca (1 at 3.01 and 2 at 3.13 Å)", "In": "4 Cu (2 at 2.64 and 2 at 2.69 Å), 3 In (1 at 3.01 and 2 at 3.18 Å) and 5 Ca (2 at 3.57, 2 at 3.64 and 1 at 3.69 Å)"}, "lowest_mixture_of_other_formulas": [{"formula": "CaIn2", "space_group": "P6_3/mmc", "share_of_atoms": 0.6, "formation_energy_eV_per_atom": -0.594, "structure_is_from": "the Materials Project"}, {"formula": "Cu", "share_of_atoms": 0.4}], "energy_above_that_mixture_meV_per_atom": 80}, "notes_on_the_results": {"notes": ["No lower state came from starting with parallel spins."]}, "run_times": {"relaxation_and_ground_state": ["The learned potential PET-MAD, first guess at the structure, which DFT may not use (5 atoms): 11 s on 4 vCPUs (Intel Xeon).", "r²SCAN single point, 5 runs (5 atoms): from 10 s (100 k-points, spin-polarised) to 22 s (864 k-points) on 4 vCPUs (AMD EPYC), summing to 70 s.", "r²SCAN relaxation, 2 runs (5 atoms): 10 s (360 k-points, 5 steps) and 15 s (864 k-points, 6 steps) on 16 vCPUs (AMD EPYC).", "r²SCAN single point with band energies (5 atoms, 432 k-points, bands at 572 k-points): 11 s on 16 vCPUs (AMD EPYC).", "Together these used 15 vCPU-minutes."]}}